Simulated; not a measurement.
{"formula": "GeSiS3", "space_group": "P2_1/c", "property": "point defect", "of": {"defect": "interstitial Si"}, "method": {"name": "HSE06 supercell at one k-point, with the atoms held where r²SCAN+rVV10 left them after a search in PBEsol, and corrected for its size", "program": "VASP 6.6.1, with our DFT code for the band gap and the permittivities, and pydefect 0.10.1 for the correction", "known_error": "This sort of defect wasn't checked systematically, but donors' levels deeper than 0.1 eV were 0.3 eV from measured ones on average, and anion vacancies' 0.5 eV."}, "notes": ["Charges from +4 to −2 were calculated, in a supercell of 60 atoms whose images lie 10.5 Å apart. There, at one mean-value k-point, away from Γ, VASP relaxed 26 defect structures with PBEsol, and then, with r²SCAN+rVV10, the best at each charge that the defect held. A relaxation stops, often at its first step in the second functional, once it is predicted to gain under 4 meV more in the first or 8 meV in the second, and that gain is counted. One that runs out of steps may have up to 50 meV left. The size correction (after Kumagai and Oba) uses a static permittivity of 5.9 to 14.5 by axis.", "Each charge's spin was chosen at a k-point that splits degenerate levels, and in PBEsol unless another came close there, so a higher one may be the true one. Only its likeliest places were calculated, so a lower one may have been missed. Only the nearest neighbours are listed, so longer bonds may be left out.", "The remaining notes are on the crystal's structure and ground state.", "The gap in r²SCAN+rVV10 is typically 20 to 30% too narrow, by our tests."], "values": {"host_band_gap_eV": 2.9, "stable_charges": [4, 3, 2, 0, -1, -2], "transition_levels": [{"charges": "+4/+3", "above_valence_band_eV": 0.02, "below_conduction_band_eV": 2.88}, {"charges": "+3/+2", "above_valence_band_eV": 0.06, "below_conduction_band_eV": 2.84}, {"charges": "+2/0", "above_valence_band_eV": 1.19, "below_conduction_band_eV": 1.71}, {"charges": "0/-1", "above_valence_band_eV": 2.21, "below_conduction_band_eV": 0.69}, {"charges": "-1/-2", "above_valence_band_eV": 2.56, "below_conduction_band_eV": 0.33}]}, "structure": {"cell": {"a": 7.05, "b": 10.491, "c": 6.562, "beta": 107.14}, "sites": [["Ge", "4e", 0.1244, 0.0429, 0.2774], ["Si", "4e", 0.3083, 0.7245, 0.4861], ["S", "4e", 0.0492, 0.664, 0.9], ["S", "4e", 0.2169, 0.5296, 0.4398], ["S", "4e", 0.5084, 0.7355, 0.8039]], "relaxed_in": "r²SCAN+rVV10", "starting_structure": "a calculated one from the Alexandria database"}, "ground_state": {"method": "r²SCAN+rVV10", "program": "our DFT code", "energy_above_hull_meV_per_atom": 26, "magnetic_order": "none"}, "notes_on_the_results": {"notes": ["VASP then ran HSE06 on seven of the defect's structures and on the perfect cell, with the atoms held. Those are the states that were stable in r²SCAN or might become so, and the hybrid hasn't tested any other charge. The valence-band top is the perfect cell's highest level, moved by r²SCAN's step from its k-point to the true top, and the gap of 2.9 eV is HSE06's by our DFT code.", "As the Fermi level rises through the gap, the defect's charge goes from +4 to +3, then +2, then 0, then −1, then −2. (+4/+3) lies 0.02 eV above the valence-band top and 2.88 eV below the conduction-band bottom. (+3/+2) lies 0.06 eV above the valence-band top and 2.84 eV below the conduction-band bottom. (+2/0) lies 1.19 eV above the valence-band top and 1.71 eV below the conduction-band bottom. It takes more than one electron at once (negative U), and there the charge +1 lies 0.40 eV higher. (0/−1) lies 2.21 eV above the valence-band top and 0.69 eV below the conduction-band bottom. (−1/−2) lies 2.56 eV above the valence-band top and 0.33 eV below the conduction-band bottom.", "Counting from the valence-band top, the study from r²SCAN+rVV10's energies, in the same gap, has (+3/+2) at 0.06 eV; (+2/0) at 1.14 eV; (0/−1) at 1.99 eV; (−1/−2) at 2.55 eV.", "At a charge of +2, it has 4 S at 2.35 to 2.83 Å. At a charge of +3, with one unpaired electron and 40% of the atoms' spin on one Si, it has 3 S at 2.19 to 2.68 Å and 1 Ge at 2.44 Å. At a charge of 0, it has 2 S at 2.09 to 2.28 Å and 1 Si at 2.30 Å, and one S atom has moved 1.1 Å away from it. At a charge of +4, it has 3 S at 2.13 to 2.26 Å and 1 Ge at 2.42 Å. At a charge of −1, with one unpaired electron and 50% of the atoms' spin on one Ge, it has 2 S at 2.10 to 2.21 Å, 1 Si at 2.35 Å and 1 Ge at 2.53 Å, and one Ge atom has moved 1.5 Å off its site.", "At a charge of +4 at least one starting structure didn't settle, or rearranged the whole cell, and is left out. That near the valence-band top, and at so high a charge, (+4/+3) and (+3/+2) may not lie in the gap at all, given the error of the correction for the cell's size.", "The charge +3 is stable by only 0.02 eV, which is within this method's error, so it may not be stable at all. In the study in r²SCAN, the last hole at a charge of +4 and +3 is bound hardly more deeply, if at all, than one that traps itself in the perfect crystal, which gains perhaps 0.18 eV with its self-interaction avoided. So it may belong or pass to the host, and those charges may not be stable. HSE06 often makes so wide a gap too narrow, by a few tenths of an eV or, in the widest, by over 2 eV, so levels may lie further from one edge or both than is given, and one just inside the true gap may be missed."]}, "run_times": {"this_property": ["Our DFT code, r²SCAN single point, 2 runs (20 atoms): 10 s (24 k-points) and 17 s (90 k-points) on 4 vCPUs (Intel Xeon 6975P-C).", "Our DFT code, r²SCAN single point with band energies, 3 runs (20 atoms, 24 k-points): from 11 s (bands at 17 k-points) to 36 s (bands at 78 k-points) on 4 vCPUs, summing to 65 s.", "Our DFT code, r²SCAN single point with band energies (20 atoms, 48 k-points, bands at 4 k-points): 3 s on one H100 GPU.", "Our DFT code, HSE06 single point with band energies (20 atoms, 24 k-points, bands at 2 k-points): 3.9 min on 16 vCPUs (AMD EPYC).", "Our DFT code, r²SCAN DFPT Γ-point phonons, permittivity and Born charges with their ground state (20 atoms, 32 k-points, further k-points of its own for the field's response): 2.5 min on 4 vCPUs (AMD EPYC 9R45).", "pydefect, finite-size charge corrections, 33 runs: 2 to 3 s each on 4 vCPUs (AMD EPYC), summing to 82 s.", "Its runs, timed or not, include those on the perfect crystal, and the semilocal search for the defect's structures."]}}